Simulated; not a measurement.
{"what": "The least recoil energy that knocks Cu off a surface, as in sputtering and in the ion step of plasma atomic layer etching", "surface": "bare Cu(111), then modified (added H: 1 in the cell, or 1.5 per nm²)", "kick": "It's given to the Cu atom, along the outward normal.", "series": "Other records change the material, its ending, the modifier, its coverage, the kicked atoms or the angle.", "method": "Born–Oppenheimer molecular dynamics in plane-wave PAW DFT, with r²SCAN in VASP, a cutoff of 400 eV and no dipole correction. It has a shifted 2×2 mesh, Gaussian smearing of 0.2 eV, whose free energy it follows, and the PAW files Cu and H.", "search": "The kicked atoms are given one common velocity, and the rest start still, at 0 K. Velocity Verlet moves them on VASP's forces, with no thermostat and a time step that keeps each move under about 0.1 Å. As bonds stretch, the electrons are solved again from spin-polarised starts, and a lower state is taken. A trial near the threshold then goes back to about where that state became the lower. The energy that it still gains is added to the outward motion of the kicked atoms and their ligands. A trial ends once the leading atom has turned back, or has come clear, with whatever it carries, by 2.5 Å more than the covalent radii's sum and at least 4 Å, or by 0.8 Å less once it's over the whole slab and pulled by under 0.2 eV/Å. One that does neither in 1.6 ps or 700 steps, or that nears the slab's next image, counts as not leaving. One that is clear counts as leaving if it has energy to spare. That is its kinetic energy along the normal, less the binding that remains and the numerical drift of the total energy, of which a hot molecule, or one with atoms that weren't kicked, is charged only its rise's share. The binding comes from the slab and the fragment calculated apart, each neutral and as it stands. Kicks are tried until one that takes it off and one that doesn't lie within 6%. That assumes that a stronger kick never does less, which can fail where the atom runs into others or can take them with it. Where that seemed likely, a weaker kick was tried too.", "limits": "This is one site and one direction, and counts only the first flight. What leaves is taken to be neutral, and the electrons stay in their lowest state that was found. Their total spin is free to change, which a real flight may be too quick for, and would then cost more. There are no vibrations, which would spread the threshold, and no spin–orbit coupling, which would lower it for a heavy open-shell atom. It isn't the ion energy at which sputtering begins, since an ion passes on only part of its energy, and that has to be turned outwards.", "check_against_measurements": "Three thresholds in r²SCAN were checked against electron-beam damage. A threshold's largest part is the energy to free an atom, which was checked by 24 elements' cohesive energies, without zero-point or spin–orbit terms. In r²SCAN those are a mean of 0.36 eV (6%) off, and the differences between elements 0.51 eV (25%), of which 94% have the right sign. The three thresholds meet the marks that were set beforehand, but those differences miss theirs, of 20%, so a comparison between elemental solids is rough. Cu's own cohesive energy is 3.86 eV, 10.7% over the measured one (Kittel, 2005). Its bonds to other elements weren't checked.", "slab": "Cu₆₀H, over 66 Å². The slab was cut from the bulk crystal, with 5 atomic layers. The lowest 2 are held at the bulk's places. The modified layer is the lowest, in r²SCAN+rVV10 in our DFT code, of those that learned potentials proposed after 7,068 trial structures. A plasma leaves a layer that is less ordered, and often thicker. Its lattice is r²SCAN+rVV10's, from our DFT code. Its free atoms were relaxed in r²SCAN in VASP, to a largest force of 0.03 eV/Å.", "threshold_in_r²SCAN": {"eV": 4.72, "between_eV": [4.598, 4.851], "found": "as the middle of those two kicks, to within 2.7%", "the_Cu_leaves_just_above_it_as": "CuH"}, "the_kicked_atoms": {"about": "In r²SCAN, before the kick. Bonds are judged by distance, up to 1.25 times the covalent radii's sum, but none is counted between a compound's cations, and only one for an H on a non-metal. Bader's charges scatter by about 0.1 e between like atoms.", "kicked_mass_Da": 63.5, "depth_of_the_Cu_under_the_highest_atom_Å": 0.96, "bonds_to_the_rest_Å": {"Cu–Cu": [2.51, 2.51, 2.51, 2.52, 2.52, 2.53, 2.53, 2.55, 2.55], "Cu–H": [1.74]}, "in_the_way": "Going straight, a kicked Cu would pass 1.45 Å from H 60. They're 1.74 Å apart at rest, and their covalent radii sum to 1.63. That atom is carried off too.", "Bader_charges_e": {"the_kicked_Cu": 0.07, "mean_of_the_atoms_that_hold_it": {"Cu": 0.01, "H": -0.27}}}, "frozen_removal_energy": {"about": "The energy to take the kicked atoms far away with every atom frozen, theirs and the slab's, as single points on the r²SCAN structure. The slab and the free atoms are each neutral, and each the lowest that a few starting spins led to. The other methods start from r²SCAN's electronic states, and only rVV10 has long-range dispersion. Nothing relaxes, so it's more than a desorption energy.", "eV": {"r²SCAN": 4.82, "r²SCAN+rVV10": 5.09, "PBEsol": 5.09, "RPBE": 3.64}, "the_methods": "agree that it costs energy", "spread_eV": 1.45, "spread_%_of_r²SCAN's": 30.0, "moments_in_r²SCAN_μB": {"free Cu": 1, "the slab that is left": 0.0}}, "trials_in_r²SCAN": [{"kick_eV": 4.598, "outcome": "the Cu turned back", "after_fs": 496, "steps_calculated": 226, "highest_rise_Å": 4.3, "drift_of_the_total_energy_%_of_the_kick": 2.4}, {"kick_eV": 4.851, "outcome": "CuH leaves", "after_fs": 212, "steps_calculated": 97, "highest_rise_Å": 4.18, "kinetic_energy_along_the_normal_eV": 0.26, "binding_that_remains_eV": 0.13, "spare_eV": 0.13, "drift_of_the_total_energy_%_of_the_kick": 0.3}, {"kick_eV": 7.049, "outcome": "CuH leaves", "after_fs": 119, "steps_calculated": 65, "highest_rise_Å": 4.19, "kinetic_energy_along_the_normal_eV": 2.5, "binding_that_remains_eV": 0.12, "spare_eV": 2.34, "drift_of_the_total_energy_%_of_the_kick": 1.0}], "the_slowest_flight_that_left": {"about": "In r²SCAN, after the kick of 4.851 eV. The rise, the kinetic energy and the pull are along the normal, for the centre of mass of the kicked atoms with any ligands that hung on them, less any that have broken away. Their moment is that within the PAW spheres, which hold only part of it.", "columns": ["fs", "rise_Å", "kinetic_energy_eV", "the_cell's_potential_energy_eV", "pull_back_eV_per_Å", "moment_μB"], "rows": [[13.99, 0.53, 4.52, 0.32, 0.91, 0.0], [27.19, 1.0, 3.99, 0.86, 1.3, 0.0], [42.59, 1.51, 3.21, 1.61, 1.68, 0.0], [60.19, 2.02, 2.31, 2.48, 1.84, 0.0], [82.19, 2.54, 1.4, 3.35, 1.58, 0.0], [108.59, 3.01, 0.8, 3.96, 0.99, 0.0], [145.99, 3.51, 0.47, 4.21, 0.32, 0.0], [192.19, 4.0, 0.29, 4.34, 0.16, 0.0]], "hardest_pull_eV_per_Å": 1.85, "at_a_rise_of_Å": 2.14, "as_CuH_comes_clear": {"angle_from_the_normal_deg": 23, "kinetic_energy_of_its_sideways_motion_eV": 0.05, "kinetic_energy_of_its_rotation_and_vibration_eV": 0.02, "kinetic_energy_of_the_slab_eV": 0.11, "largest_move_of_an_atom_of_the_slab_Å": 0.19}}, "least_energy_of_a_particle_that_could_give_the_kick": {"about": "By the kinematics of one elastic head-on collision, from the r²SCAN threshold. They hold only for one direct hit from behind the atom, as by an electron that has crossed a thin foil, and aren't thresholds for a plasma's ions.", "an_ion_eV": {"He": 21.2, "Ne": 6.46, "Ar": 4.98, "Kr": 4.82, "Xe": 5.37}, "an_electron_keV": 122.0}, "tests_of_the_method": {"The frozen removal energy in r²SCAN on a shifted 4×4 mesh": {"eV": 4.89, "difference_eV": 0.07, "difference_%": 1.4}, "The frozen removal energy in r²SCAN with harder or semicore PAW files at 600 eV": {"eV": 4.87, "difference_eV": 0.05, "difference_%": 1.0}}, "structure": {"about": "In Å, with atoms counted from 0.", "cell": [[8.721, 0.0, 0.0], [-4.36, 7.553, 0.0], [0.0, 0.0, 23.2]], "symbols": ["Cu", "Cu", "Cu", "Cu", "Cu", "Cu", "Cu", "Cu", "Cu", "Cu", "Cu", "Cu", "Cu", "Cu", "Cu", "Cu", "Cu", "Cu", "Cu", "Cu", "Cu", "Cu", "Cu", "Cu", "Cu", "Cu", "Cu", "Cu", "Cu", "Cu", "Cu", "Cu", "Cu", "Cu", "Cu", "Cu", "Cu", "Cu", "Cu", "Cu", "Cu", "Cu", "Cu", "Cu", "Cu", "Cu", "Cu", "Cu", "Cu", "Cu", "Cu", "Cu", "Cu", "Cu", "Cu", "Cu", "Cu", "Cu", "Cu", "Cu", "H"], "positions": [[-1.454, 2.518, 2.0], [-1.454, 5.035, 2.0], [-3.634, 6.294, 2.0], [0.727, 1.259, 2.0], [0.727, 3.776, 2.0], [2.907, 0.0, 2.0], [2.907, 2.518, 2.0], [2.907, 5.035, 2.0], [0.727, 6.294, 2.0], [5.087, 1.259, 2.0], [5.087, 3.776, 2.0], [7.267, 0.0, 2.0], [-0.727, 1.259, 4.056], [-0.727, 3.776, 4.056], [-2.907, 5.035, 4.056], [1.454, 0.0, 4.056], [1.454, 2.518, 4.056], [-0.727, 6.294, 4.056], [3.634, 1.259, 4.056], [3.634, 3.776, 4.056], [1.454, 5.035, 4.056], [5.814, 0.0, 4.056], [5.814, 2.518, 4.056], [3.634, 6.294, 4.056], [-0.001, 0.003, 6.107], [0.002, 2.516, 6.129], [-2.183, 3.773, 6.108], [-2.18, 6.293, 6.103], [2.178, 1.261, 6.109], [0.003, 5.035, 6.107], [4.364, -0.001, 6.109], [4.361, 2.517, 6.124], [2.181, 3.777, 6.121], [2.179, 6.294, 6.129], [6.541, 1.259, 6.121], [4.359, 5.031, 6.108], [-3.634, 6.296, 8.156], [0.733, 1.249, 8.211], [-1.453, 2.522, 8.194], [-1.451, 5.036, 8.156], [2.908, 0.002, 8.158], [0.728, 3.782, 8.192], [0.715, 6.294, 8.211], [5.087, 1.258, 8.191], [2.906, 2.517, 8.191], [2.911, 5.037, 8.194], [7.272, 0.004, 8.192], [5.094, 3.789, 8.205], [-2.905, 5.038, 10.256], [1.453, -0.008, 10.275], [-0.729, 1.255, 10.243], [-0.722, 3.764, 10.229], [-0.733, 6.29, 10.275], [1.452, 2.514, 10.237], [1.451, 5.031, 10.243], [5.812, -0.003, 10.236], [3.637, 1.264, 10.228], [3.631, 3.774, 10.237], [3.621, 6.292, 10.229], [5.814, 2.514, 10.237], [-2.181, 6.292, 11.22]], "held_atoms": [0, 1, 2, 3, 4, 5, 6, 7, 8, 9, 10, 11, 12, 13, 14, 15, 16, 17, 18, 19, 20, 21, 22, 23], "kicked_atoms": [48], "direction_of_the_kick": [0, 0, 1], "moves_of_over_0.2_Å_by_the_end_of_the_trial_at_4.851_eV": {"Cu 48": [0.19, 0.34, 4.18], "H 60": [-0.4, -0.69, 1.81]}}, "run_times": ["r²SCAN relaxation in VASP (61 atoms): 2,355 s on 32 vCPUs (AMD EPYC).", "single point in VASP (r²SCAN), 8 runs (59 to 61 atoms): 512 to 1,431 s each on 32 vCPUs (AMD EPYC, Intel Xeon).", "single points of a free atom or molecule in VASP, in several spin states (r²SCAN), 4 runs (1 to 2 atoms): 79 to 137 s each on 16 vCPUs (AMD EPYC, Intel Xeon).", "a leg of a r²SCAN trajectory in VASP, 8 runs (61 atoms): 928 to 5,209 s each on 32 vCPUs (AMD EPYC, Intel Xeon).", "single points in VASP (r²SCAN, r²SCAN+rVV10, PBEsol, RPBE), 2 runs (60 to 61 atoms): 352 to 556 s each on 32 vCPUs (AMD EPYC).", "single points of a free atom or molecule in VASP, in several spin states (r²SCAN, r²SCAN+rVV10, PBEsol, RPBE) (1 atoms): 105 s on 16 vCPUs (AMD EPYC).", "r²SCAN single point in VASP, with Bader's charges by critic2 (61 atoms): 464 s on 32 vCPUs (AMD EPYC)."]}